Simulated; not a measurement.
{"formula": "Cs2Cu3ZrF12", "space_group": "P2_1/m", "property": "band gap and magnetic moments under pressure", "method": {"name": "r²SCAN, from cells of slightly less and more volume with the shape and atoms relaxed, at 0 K", "program": "dft", "known_error": "In our tests of r²SCAN on nine mostly stiff crystals without moments, the gap's dE/d ln V was on average 1.0 eV from the measured one and its dE/dP 7 meV per GPa, though a soft crystal's error per GPa can be many times that, and those tests say nothing of a magnet's slopes."}, "notes": ["The remaining notes are on the crystal's structure and ground state.", "r²SCAN can choose the wrong magnetic order, or give one to a crystal that really has none."], "caution": "Some of these results are doubtful; see the notes after them.", "structure": {"cell": {"a": 7.797, "b": 7.09, "c": 10.307, "beta": 94.78}, "sites": [["Cs", "2e", 0.0143, 0.25, 0.6501], ["Cs", "2e", 0.5566, 0.25, 0.8754], ["Cu", "2a", 0, 0, 0], ["Cu", "2d", 0.5, 0, 0.5], ["Cu", "2e", 0.2184, 0.25, 0.272], ["Zr", "2e", 0.7029, 0.25, 0.2594], ["F", "2e", 0.0154, 0.25, 0.9381], ["F", "2e", 0.4621, 0.25, 0.1721], ["F", "2e", 0.5994, 0.25, 0.4633], ["F", "2e", 0.9394, 0.25, 0.355], ["F", "4f", 0.1407, 0.0518, 0.1577], ["F", "4f", 0.2318, 0.5718, 0.8833], ["F", "4f", 0.2973, 0.0568, 0.394], ["F", "4f", 0.3486, 0.0198, 0.6724]], "relaxed_in": "r²SCAN", "starting_structure": "a measured one from the Crystallography Open Database"}, "values": {"gap_slope_with_pressure_meV_per_GPa": -63.7, "gap_slope_with_log_volume_eV": 2.78, "least_direct_gap_slope_with_log_volume_eV": 2.93, "log_moment_slope_with_log_volume": 0.0, "hydrostatic_bulk_modulus_GPa": 43.7}, "ground_state": {"method": "r²SCAN", "program": "dft", "energy_above_hull_meV_per_atom": 0, "band_gap_eV": 0.9, "magnetic_order": "ferrimagnetic", "kind_of_order_is_decided_in_this_method": false}, "notes_on_the_results": {"notes": ["With 2% less and more volume (steps of 0.02 in ln V), and the shape and atoms relaxed, in the same magnetic order, the pressure changes by +0.93 and −0.82 GPa, which is a bulk modulus of 43.7 GPa. Each 1% of volume changes a by 0.52%, b by 0.28% and c by 0.22%, and the angles too.", "The r²SCAN gap changes by −53 meV when squeezed and by +58 meV when stretched, so dE/d ln V is 2.78 eV and dE/dP is −63.7 meV per GPa.", "The least direct gap changes by −57 meV when squeezed and by +60 meV when stretched, so its dE/d ln V is 2.93 eV and its dE/dP is −66.9 meV per GPa.", "The integral of the spin density's size, which is 0.16 μB per atom, changes by 0.00% when squeezed and by +0.01% when stretched, so d ln m/d ln V is 0.00. The net moment doesn't change.", "Its elastic constants didn't settle whether the structure is mechanically stable, and these results are for it with its symmetry kept.", "The remaining notes are on the crystal's structure and ground state.", "The magnetic order is undecided, since the lowest states are too close to rank with confidence.", "Without a U, the gap in r²SCAN of a compound with moments on an open d shell can be several times too narrow."]}, "run_times": {"this_property": ["r²SCAN relaxation in a fixed cell, 9 runs (36 atoms, 72 k-points, spin-polarised): from 47 s (3 steps) to 3.4 min (6 steps) on 16 vCPUs, summing to 21 min.", "r²SCAN single point with band energies, 3 runs (36 atoms, 72 k-points, bands at 41 k-points, spin-polarised): 32 s to 2.2 min each on 16 vCPUs, summing to 3.7 min.", "Together these used 6.5 vCPU-hours."]}}